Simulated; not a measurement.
{"series": "Selective deposition: a molecule's loss from a layer of Si(nBu)(OH)₃ [butyltrihydroxysilane] on amorphous Si₃N₄ with 4.3 NH₂ and 4.3 NH per nm², by each co-reactant", "what_changes": "the co-reactant", "about": "These values are gathered from the members' own records, and the series may have further members that aren't given here. A pair of members is compared in the methods that have both. The methods disagree on it if two put it in opposite orders, each by more than any stated margin, and it's otherwise too close to tell if one is within that margin. Signs are counted likewise. A percentage is null where the mean size is within the margin. Agreement between methods doesn't show that they're right.", "quantities": [{"quantity": "the energy of the fastest reaction's top, from the reactants, in eV", "methods_and_checks": ["Each member is the first loss from one small, full layer, of a molecule from its better-held half (or of the nearest pairs, for a disulfide). A molecule's going back as it came is left out of the losses by heat. Which sorts were searched depends on what lies near those molecules, such as a proton of the face's, so a difference between members may be their packings' doing. A lower path, or another reaction altogether, may exist. Plane-wave PAW DFT on slabs in the DFT code. Learned potentials proposed the structures, r²SCAN+rVV10 converged them, and any other method is a single point on those. Energies have no zero-point terms. The fastest of the searched reactions is taken for each member, by transition-state theory at 250 °C and 10 Pa, so its sort can change along the series. No rate can exceed the gas's collisions with a site. A star marks what is bound to the surface, and an amorphous face is one small patch, whose sites may not be typical. A product can fall back until its by-product leaves, or until a further step uses it up, which is assumed to take a second. An H atom that splits off an arriving molecule on a metal is assumed not to return. This method's transition states missed our check against measurements: r²SCAN+rVV10 put 18 of 19, mostly of small molecules on silicon and metals, lower against the gas than experiments do, and was off by 0.38 eV on average (76% of their mean size, or 3.7 decades in a rate at 250 °C), and rev-vdW-DF2 by 0.30 eV (59%). A second check judged r²SCAN+rVV10's mean errors by pass marks that we fixed beforehand. Its measurements are mostly of small molecules, and its desorptions mostly of weakly bound ones, near 200 K. The 55 free-energy barriers to desorption from metals were 22% off, mostly too high, which passes, but is no better than guessing one value for all (rev-vdW-DF2 was 30% off, mostly too low, and misses). Without Au and Ag r²SCAN+rVV10's error is 32%, which would miss. The 31 on bare oxides and graphite were 18% off, which passes (rev-vdW-DF2 was 29% off, and misses). The 20 prefactors of desorption were 1.5 decades off, mostly too high, which only just passes, but is no better than guessing one value for all. The 16 free-energy barriers to a first reaction on metals were 26% off, mostly too low, which misses (rev-vdW-DF2 was 26% off, mostly too low, and misses). The 14 free-energy barriers to a layer's decomposition on metals were 51% off, mostly too high, which misses, and is no better than guessing one value for all (rev-vdW-DF2 was 50% off, and misses). The worst was four times too high, in a perfect layer that left its fragments no free site, and 3 more layers gave no value. The 10 chances that a precursor reacts at a collision were 4.2 decades off, too high in 8, which misses, and is no better than guessing one value for all (rev-vdW-DF2 was 4.0 decades off, too high in 8, and misses). About half of those references are our estimates from the dose that saturates a face, whereas the calculation is for its best site. The 12 chances that H₂ or CH₄ reacts at a collision with a metal were 1.6 decades off, too high in 12, which passes (rev-vdW-DF2 was 1.0 decades off, too high in 10, and passes). The 43 full layers' densities were 27% off, which misses. On metals the outcome was right for 42 of 43 molecules that react on heating, and 18 of 27 that leave whole, which misses. Another 5 of its slowest cases hadn't ended. No rate was checked for a precursor of Mo, Ru or Hf, on a native oxide, or for any precursor on a layer. These are calculated steps on ideal slabs, and no forecast of whether or where a film grows, even where the methods agree. A rule that we built on such steps called 22 of 50 published cases of selective deposition rightly (44%), where always saying “no selectivity” gets 25."], "members": [{"member": "H₂ [hydrogen]", "note": "C₄H₁₁O₃Si* + H₂ → Si(nBu)(OH)₃ + H*.", "r²SCAN+rVV10": 2.81, "rev-vdW-DF2": 2.77, "optB88-vdW": 2.85, "HSE06-D3(BJ)": 2.81, "ωB97M-V": 2.95}, {"member": "H₂O [water]", "note": "C₄H₁₁O₃Si* + H₂O → Si(nBu)(OH)₃ + OH*.", "r²SCAN+rVV10": 1.17, "rev-vdW-DF2": 1.2, "optB88-vdW": 1.16, "HSE06-D3(BJ)": 1.36, "ωB97M-V": 1.24}], "agreement": {"margin": 0.03, "all methods": {"on_each_member's_sign": {"agree": 2, "disagree": 0}, "on_each_pair's_order": {"agree": 1, "disagree": 0}}, "rev-vdW-DF2 against r²SCAN+rVV10": {"on_each_member's_sign": {"agree": 2, "disagree": 0}, "on_each_pair's_order": {"agree": 1, "disagree": 0}, "mean_difference": -0.005, "mean_absolute_difference_as_percent_of_the_mean_size": 1.8, "mean_absolute_difference_in_changes_between_members_as_percent_of_their_mean_size": 4.3}, "optB88-vdW against r²SCAN+rVV10": {"on_each_member's_sign": {"agree": 2, "disagree": 0}, "on_each_pair's_order": {"agree": 1, "disagree": 0}, "mean_difference": 0.015, "mean_absolute_difference_as_percent_of_the_mean_size": 1.3, "mean_absolute_difference_in_changes_between_members_as_percent_of_their_mean_size": 3.0}, "HSE06-D3(BJ) against r²SCAN+rVV10": {"on_each_member's_sign": {"agree": 2, "disagree": 0}, "on_each_pair's_order": {"agree": 1, "disagree": 0}, "mean_difference": 0.095, "mean_absolute_difference_as_percent_of_the_mean_size": 4.8, "mean_absolute_difference_in_changes_between_members_as_percent_of_their_mean_size": 11.6}, "ωB97M-V against r²SCAN+rVV10": {"on_each_member's_sign": {"agree": 2, "disagree": 0}, "on_each_pair's_order": {"agree": 1, "disagree": 0}, "mean_difference": 0.105, "mean_absolute_difference_as_percent_of_the_mean_size": 5.3, "mean_absolute_difference_in_changes_between_members_as_percent_of_their_mean_size": 4.3}}}, {"quantity": "the fastest reaction's barrier from the bound molecule, in eV", "methods_and_checks": ["Each member is the first loss from one small, full layer, of a molecule from its better-held half (or of the nearest pairs, for a disulfide). A molecule's going back as it came is left out of the losses by heat. Which sorts were searched depends on what lies near those molecules, such as a proton of the face's, so a difference between members may be their packings' doing. A lower path, or another reaction altogether, may exist. Plane-wave PAW DFT on slabs in the DFT code. Learned potentials proposed the structures, r²SCAN+rVV10 converged them, and any other method is a single point on those. Energies have no zero-point terms. The fastest of the searched reactions is taken for each member, by transition-state theory at 250 °C and 10 Pa, so its sort can change along the series. No rate can exceed the gas's collisions with a site. A star marks what is bound to the surface, and an amorphous face is one small patch, whose sites may not be typical. A product can fall back until its by-product leaves, or until a further step uses it up, which is assumed to take a second. An H atom that splits off an arriving molecule on a metal is assumed not to return. This method's transition states missed our check against measurements: r²SCAN+rVV10 put 18 of 19, mostly of small molecules on silicon and metals, lower against the gas than experiments do, and was off by 0.38 eV on average (76% of their mean size, or 3.7 decades in a rate at 250 °C), and rev-vdW-DF2 by 0.30 eV (59%). A second check judged r²SCAN+rVV10's mean errors by pass marks that we fixed beforehand. Its measurements are mostly of small molecules, and its desorptions mostly of weakly bound ones, near 200 K. The 55 free-energy barriers to desorption from metals were 22% off, mostly too high, which passes, but is no better than guessing one value for all (rev-vdW-DF2 was 30% off, mostly too low, and misses). Without Au and Ag r²SCAN+rVV10's error is 32%, which would miss. The 31 on bare oxides and graphite were 18% off, which passes (rev-vdW-DF2 was 29% off, and misses). The 20 prefactors of desorption were 1.5 decades off, mostly too high, which only just passes, but is no better than guessing one value for all. The 16 free-energy barriers to a first reaction on metals were 26% off, mostly too low, which misses (rev-vdW-DF2 was 26% off, mostly too low, and misses). The 14 free-energy barriers to a layer's decomposition on metals were 51% off, mostly too high, which misses, and is no better than guessing one value for all (rev-vdW-DF2 was 50% off, and misses). The worst was four times too high, in a perfect layer that left its fragments no free site, and 3 more layers gave no value. The 10 chances that a precursor reacts at a collision were 4.2 decades off, too high in 8, which misses, and is no better than guessing one value for all (rev-vdW-DF2 was 4.0 decades off, too high in 8, and misses). About half of those references are our estimates from the dose that saturates a face, whereas the calculation is for its best site. The 12 chances that H₂ or CH₄ reacts at a collision with a metal were 1.6 decades off, too high in 12, which passes (rev-vdW-DF2 was 1.0 decades off, too high in 10, and passes). The 43 full layers' densities were 27% off, which misses. On metals the outcome was right for 42 of 43 molecules that react on heating, and 18 of 27 that leave whole, which misses. Another 5 of its slowest cases hadn't ended. No rate was checked for a precursor of Mo, Ru or Hf, on a native oxide, or for any precursor on a layer. These are calculated steps on ideal slabs, and no forecast of whether or where a film grows, even where the methods agree. A rule that we built on such steps called 22 of 50 published cases of selective deposition rightly (44%), where always saying “no selectivity” gets 25."], "members": [{"member": "H₂ [hydrogen]", "note": "C₄H₁₁O₃Si* + H₂ → Si(nBu)(OH)₃ + H*.", "r²SCAN+rVV10": 2.85, "rev-vdW-DF2": 2.8, "optB88-vdW": 2.92, "HSE06-D3(BJ)": 2.86, "ωB97M-V": 3.02}, {"member": "H₂O [water]", "note": "C₄H₁₁O₃Si* + H₂O → Si(nBu)(OH)₃ + OH*.", "r²SCAN+rVV10": 1.7, "rev-vdW-DF2": 1.68, "optB88-vdW": 1.71, "HSE06-D3(BJ)": 1.83, "ωB97M-V": 1.69}], "agreement": {"margin": 0.03, "all methods": {"on_each_member's_sign": {"agree": 2, "disagree": 0}, "on_each_pair's_order": {"agree": 1, "disagree": 0}}, "rev-vdW-DF2 against r²SCAN+rVV10": {"on_each_member's_sign": {"agree": 2, "disagree": 0}, "on_each_pair's_order": {"agree": 1, "disagree": 0}, "mean_difference": -0.035, "mean_absolute_difference_as_percent_of_the_mean_size": 1.5, "mean_absolute_difference_in_changes_between_members_as_percent_of_their_mean_size": 2.6}, "optB88-vdW against r²SCAN+rVV10": {"on_each_member's_sign": {"agree": 2, "disagree": 0}, "on_each_pair's_order": {"agree": 1, "disagree": 0}, "mean_difference": 0.04, "mean_absolute_difference_as_percent_of_the_mean_size": 1.8, "mean_absolute_difference_in_changes_between_members_as_percent_of_their_mean_size": 5.2}, "HSE06-D3(BJ) against r²SCAN+rVV10": {"on_each_member's_sign": {"agree": 2, "disagree": 0}, "on_each_pair's_order": {"agree": 1, "disagree": 0}, "mean_difference": 0.07, "mean_absolute_difference_as_percent_of_the_mean_size": 3.1, "mean_absolute_difference_in_changes_between_members_as_percent_of_their_mean_size": 10.4}, "ωB97M-V against r²SCAN+rVV10": {"on_each_member's_sign": {"agree": 2, "disagree": 0}, "on_each_pair's_order": {"agree": 1, "disagree": 0}, "mean_difference": 0.08, "mean_absolute_difference_as_percent_of_the_mean_size": 4.0, "mean_absolute_difference_in_changes_between_members_as_percent_of_their_mean_size": 15.7}}}, {"quantity": "the fastest reaction's effective free-energy barrier G at 250 °C and 10 Pa, in eV, such that its rate for a site is (kT/h) exp(−G/kT)", "methods_and_checks": ["Each member is the first loss from one small, full layer, of a molecule from its better-held half (or of the nearest pairs, for a disulfide). A molecule's going back as it came is left out of the losses by heat. Which sorts were searched depends on what lies near those molecules, such as a proton of the face's, so a difference between members may be their packings' doing. A lower path, or another reaction altogether, may exist. Plane-wave PAW DFT on slabs in the DFT code. Learned potentials proposed the structures, r²SCAN+rVV10 converged them, and any other method is a single point on those. Energies have no zero-point terms. The fastest of the searched reactions is taken for each member, by transition-state theory at 250 °C and 10 Pa, so its sort can change along the series. No rate can exceed the gas's collisions with a site. A star marks what is bound to the surface, and an amorphous face is one small patch, whose sites may not be typical. A product can fall back until its by-product leaves, or until a further step uses it up, which is assumed to take a second. An H atom that splits off an arriving molecule on a metal is assumed not to return. This method's transition states missed our check against measurements: r²SCAN+rVV10 put 18 of 19, mostly of small molecules on silicon and metals, lower against the gas than experiments do, and was off by 0.38 eV on average (76% of their mean size, or 3.7 decades in a rate at 250 °C), and rev-vdW-DF2 by 0.30 eV (59%). A second check judged r²SCAN+rVV10's mean errors by pass marks that we fixed beforehand. Its measurements are mostly of small molecules, and its desorptions mostly of weakly bound ones, near 200 K. The 55 free-energy barriers to desorption from metals were 22% off, mostly too high, which passes, but is no better than guessing one value for all (rev-vdW-DF2 was 30% off, mostly too low, and misses). Without Au and Ag r²SCAN+rVV10's error is 32%, which would miss. The 31 on bare oxides and graphite were 18% off, which passes (rev-vdW-DF2 was 29% off, and misses). The 20 prefactors of desorption were 1.5 decades off, mostly too high, which only just passes, but is no better than guessing one value for all. The 16 free-energy barriers to a first reaction on metals were 26% off, mostly too low, which misses (rev-vdW-DF2 was 26% off, mostly too low, and misses). The 14 free-energy barriers to a layer's decomposition on metals were 51% off, mostly too high, which misses, and is no better than guessing one value for all (rev-vdW-DF2 was 50% off, and misses). The worst was four times too high, in a perfect layer that left its fragments no free site, and 3 more layers gave no value. The 10 chances that a precursor reacts at a collision were 4.2 decades off, too high in 8, which misses, and is no better than guessing one value for all (rev-vdW-DF2 was 4.0 decades off, too high in 8, and misses). About half of those references are our estimates from the dose that saturates a face, whereas the calculation is for its best site. The 12 chances that H₂ or CH₄ reacts at a collision with a metal were 1.6 decades off, too high in 12, which passes (rev-vdW-DF2 was 1.0 decades off, too high in 10, and passes). The 43 full layers' densities were 27% off, which misses. On metals the outcome was right for 42 of 43 molecules that react on heating, and 18 of 27 that leave whole, which misses. Another 5 of its slowest cases hadn't ended. No rate was checked for a precursor of Mo, Ru or Hf, on a native oxide, or for any precursor on a layer. These are calculated steps on ideal slabs, and no forecast of whether or where a film grows, even where the methods agree. A rule that we built on such steps called 22 of 50 published cases of selective deposition rightly (44%), where always saying “no selectivity” gets 25."], "members": [{"member": "H₂ [hydrogen]", "note": "C₄H₁₁O₃Si* + H₂ → Si(nBu)(OH)₃ + H*. In r²SCAN+rVV10 that rate is 10^-25.2 s⁻¹.", "r²SCAN+rVV10": 3.97, "rev-vdW-DF2": 3.92, "optB88-vdW": 4.0, "HSE06-D3(BJ)": 3.97, "ωB97M-V": 4.11}, {"member": "H₂O [water]", "note": "C₄H₁₁O₃Si* + H₂O → Si(nBu)(OH)₃ + OH*. In r²SCAN+rVV10 that rate is 10^-12.2 s⁻¹.", "r²SCAN+rVV10": 2.62, "rev-vdW-DF2": 2.65, "optB88-vdW": 2.61, "HSE06-D3(BJ)": 2.81, "ωB97M-V": 2.69}], "agreement": {"margin": 0.05, "all methods": {"on_each_member's_sign": {"agree": 2, "disagree": 0}, "on_each_pair's_order": {"agree": 1, "disagree": 0}}, "rev-vdW-DF2 against r²SCAN+rVV10": {"on_each_member's_sign": {"agree": 2, "disagree": 0}, "on_each_pair's_order": {"agree": 1, "disagree": 0}, "mean_difference": -0.01, "mean_absolute_difference_as_percent_of_the_mean_size": 1.2, "mean_absolute_difference_in_changes_between_members_as_percent_of_their_mean_size": 5.9}, "optB88-vdW against r²SCAN+rVV10": {"on_each_member's_sign": {"agree": 2, "disagree": 0}, "on_each_pair's_order": {"agree": 1, "disagree": 0}, "mean_difference": 0.01, "mean_absolute_difference_as_percent_of_the_mean_size": 0.6, "mean_absolute_difference_in_changes_between_members_as_percent_of_their_mean_size": 3.0}, "HSE06-D3(BJ) against r²SCAN+rVV10": {"on_each_member's_sign": {"agree": 2, "disagree": 0}, "on_each_pair's_order": {"agree": 1, "disagree": 0}, "mean_difference": 0.095, "mean_absolute_difference_as_percent_of_the_mean_size": 2.9, "mean_absolute_difference_in_changes_between_members_as_percent_of_their_mean_size": 14.1}, "ωB97M-V against r²SCAN+rVV10": {"on_each_member's_sign": {"agree": 2, "disagree": 0}, "on_each_pair's_order": {"agree": 1, "disagree": 0}, "mean_difference": 0.105, "mean_absolute_difference_as_percent_of_the_mean_size": 3.2, "mean_absolute_difference_in_changes_between_members_as_percent_of_their_mean_size": 5.2}}}]}